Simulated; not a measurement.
{"formula": "Pb3ZrTi2O9", "space_group": "Cm", "property": "spin–orbit splittings at the band edges", "method": {"name": "r²SCAN with spin–orbit coupling", "program": "dft", "known_error": "In our tests on 11 semiconductors with no atom heavier than tellurium, r²SCAN's split-off energies were typically 5% under the measured ones (in Carrier and Wei, arXiv:cond-mat/0403409), while its gaps are usually too narrow, and its spin splittings have had only one test against measurement (Sakano et al., arXiv:1205.3005)."}, "notes": ["The bands, and so the gap, were made self-consistent with spin–orbit coupling, with no atom moved.", "Coordinates of k are in the reciprocal axes of the conventional cell.", "The remaining notes are on the crystal's structure and ground state.", "The gap in r²SCAN is typically 20 to 30% too narrow, by our tests."], "values": {"r²SCAN_gap_without_the_coupling_eV": 2.49, "r²SCAN_gap_with_the_coupling_eV": 2.45, "valence_top_at": "near k = (0.49, 0.49, −0.51)", "conduction_bottom_at": "zone-boundary point k = (1, 0, −0.5)", "valence_spin_splitting_meV": 12, "valence_spin_splitting_coefficient_α_eV_Å": 0.39, "conduction_spin_splitting_meV": 0, "conduction_spin_splitting_coefficient_α_eV_Å": 0.06}, "structure": {"cell": {"a": 10.276, "b": 5.604, "c": 7.035, "beta": 94.12}, "sites": [["Pb", "2a", 0, 0, 0], ["Pb", "2a", 0.3231, 0, 0.6337], ["Pb", "2a", 0.6577, 0, 0.3081], ["Zr", "2a", 0.6818, 0, 0.8039], ["Ti", "2a", 0.0066, 0, 0.4733], ["Ti", "2a", 0.3522, 0, 0.1323], ["O", "2a", 0.2168, 0, 0.275], ["O", "2a", 0.5385, 0, 0.9697], ["O", "2a", 0.8699, 0, 0.6121], ["O", "4b", 0.1232, 0.2377, 0.6052], ["O", "4b", 0.2997, 0.2449, 0.9496], ["O", "4b", 0.4615, 0.2527, 0.2828]], "relaxed_in": "r²SCAN", "starting_structure": "a calculated one from the Alexandria database"}, "ground_state": {"method": "r²SCAN", "program": "dft", "energy_above_hull_meV_per_atom": 20, "magnetic_order": "none"}, "notes_on_the_results": {"notes": ["Without the coupling, neither edge is a threefold level that lies clear of the other bands, so no split-off energy is given.", "Spins at the valence edge: the band's two branches lie 12 meV apart. The edge lies 0.016 Å⁻¹ from the zone-boundary point k = (0.5, 0.5, −0.5), where time reversal makes them meet, and 3.1 meV higher than the band there. Near that point they part by 2αk, with a linear coefficient α of 0.39 eV Å roughly along [1 3 2], 0.18 roughly along [1 −3 3], and next to nothing at right angles to both. The spins circle round the point at right angles to k, in Rashba's pattern. Their component along any one axis makes up at most 83% of their squared length, with each direction of k weighted by its splitting squared. By the same measure, Rashba's pattern makes up 88%. The points that are equivalent to it, or nearly, have other axes, and over them all the share is 53%.", "Spins at the conduction edge: the band's two branches lie within 1 meV of each other. Near the zone-boundary point k = (1, 0, −0.5) they part by 2αk, with a linear coefficient α of 0.06 eV Å across [2 0 −3] and next to nothing along it. The spins mix Rashba's pattern with Dresselhaus's. Their component along any one axis makes up at most 59% of their squared length, with each direction of k weighted by its splitting squared. By the same measure, Rashba's pattern makes up 55%."]}, "run_times": {"this_property": ["r²SCAN+SOC single point with band energies (15 atoms, 48 k-points, with a search for the band edges over many further k-points): 32 s on 16 vCPUs (AMD EPYC)."]}}